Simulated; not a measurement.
{"formula": "ThSb", "space_group": "Pm-3m", "property": "magnetic ground state among collinear orders", "method": {"name": "r²SCAN+rVV10", "program": "dft", "known_error": "On metals with no moment on V to Ni or in an f shell in our tests, it told rightly whether a magnet has a net moment or is an antiferromagnet in 4 of 7, gave moments to 7 of 18 that have no magnetic order, and made weak magnets' moments several times too large. Its competing phases and elements may have used any of our builds. Put on one zero, their energies agreed within 0.13 meV per atom in nine of ten, but about one magnetic run in fifty ended in another state."}, "notes": ["The moments are spins alone, and a site's is that within a sphere whose radius is about 0.4 of its atom's shortest bond.", "The values with spin–orbit coupling rest on a further run, with no atom moved and the spins started along c. All the others leave it out.", "A real form can lie above another if it is made at high pressure or temperature. DFT can also misrank two forms, as r²SCAN puts rutile above anatase, and hcp Co above bcc."], "caution": "Some of these results are doubtful; see the notes after them.", "structure": {"cell": {"a": 3.858}, "sites": [["Th", "1a", 0, 0, 0], ["Sb", "1b", 0.5, 0.5, 0.5]], "relaxed_in": "r²SCAN+rVV10", "starting_structure": "a calculated one from the Materials Project"}, "values": {"magnetic_order": "ferromagnetic", "kind_of_order_is_decided_in_this_method": false, "net_moment_μB_per_formula_unit": 0.69, "magnetisation_T": 0.14, "site_moments_μB": {"Th": 0.34}, "spin_polarisation_at_fermi_level_percent": -3, "with_spin_orbit": {"sizes_of_spin_moments_μB": {"Th": 0.33}, "net_spin_moment_μB_per_formula_unit": 0.68}, "without_it_on_the_same_k_points": {"sizes_of_spin_moments_μB": {"Th": 0.34}, "net_spin_moment_μB_per_formula_unit": 0.68}, "list_of_orders": [{"order": "parallel spins", "energy_meV_per_magnetic_atom": 0}, {"order": "spins opposed in 1/6 of the Th–Th pairs at 3.86 Å", "energy_meV_per_magnetic_atom": 6.8}, {"order": "no moments", "energy_meV_per_magnetic_atom": 23}]}, "ground_state": {"method": "r²SCAN+rVV10", "program": "dft", "energy_above_hull_meV_per_atom": 137}, "notes_on_the_results": {"notes": ["By their coarse meshes of k-points, the list's energies can be several meV off.", "The polarisation is averaged over about 0.1 eV, and is negative since it favours the minority spin.", "The crystal lies 137 meV per atom above another structure of this formula, a measured one (COD 9008745) in space group Fm-3m.", "The magnetic order is undecided, since the lowest states are too close to rank with confidence. One of them has opposed spins and no net moment, and the values are for another. DFT often gives a metal weak moments that the real one lacks, so this one's may not be real.", "This is the lowest state found from six collinear starts. The list's distances and energies, per Th, are from rougher runs with fewer k-points, on the structure relaxed from parallel spins. With the two compared states relaxed and with the full k-points, the best other state lies 3.9 meV per Th higher. The best other state turns over less often than the simplest orders do, as with two layers up and two down, or unevenly, as with one spin in four. None of those simplest orders was found below the state without moments. Against parallel spins, that lies at +22 meV per Th with the full k-points."]}}